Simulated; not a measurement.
{"material": "amorphous Ho₂O₃ on monolayer WSe₂", "family": "amorphous insulators on monolayer channels", "design": {"channel": "WSe2", "host": "Ho", "guest": null, "share": 0.4, "nitrogen": 0}, "what": "one periodic stack of partly crystallised Ho₂O₃ and monolayer WSe₂, with two interfaces", "formula": "Ho46W12H8O73Se24", "method": "A stack is periodic, with one perfect trigonal prismatic sheet of 12 formula units between the two faces of a film of the insulator. The film was melted and quenched alone by the learned potential PET-MAD, with every mass set to 25 u, and four hydrogens on each face, which extra anions balance (two H₂O in an oxide). Restraints kept it within 21 Å, the anions apart, and each hydrogen on an anion near its face. That potential, with D3's dispersion, laid the sheet on the film and set the stack's height. Then r²SCAN+rVV10 relaxed its atoms for up to about eight steps at Γ, and r²SCAN at one other k-point lined up the sheet and the film's middle by the potentials at their atoms. The insulator's edges are medians over 6 cells of the glass alone, which PET-MAD quenched and r²SCAN relaxed. They are from PBE0 with 1/ε∞ of exact exchange, in one snapshot of PET-MAD's zero-point and 300 K vibrations. The sheet is cut from the 2H crystal, as r²SCAN+rVV10 relaxes that. Its edges are the free sheet's in HSE06, each moved as spin–orbit coupling moves r²SCAN's. The code is our DFT code, but for the crystal, the spin–orbit shifts and the glass's ε∞, which are VASP's.", "check_against_measurements": {"summary": "This method failed its check, against 20 barriers for holes by photoemission on MoS₂ and WS₂ of one or more layers. A change of insulator was 1.31 eV off (root mean square), where 0.5 was allowed and predicting no change gives 1.28. The values were 1.0 eV off, and the worst, one each of TiO₂ and ZnO, 2.5 eV. Three changes of channel on silica were 0.95 eV off, against 0.57. Six conduction edges by internal photoemission were from 0.4 eV too low to 1.4 eV too high. These figures are from before hydrogen was tethered to the anions in the melt. The channel's gap, which the barrier for electrons subtracts, is unchecked, as are the density, the permittivity and the bonds.", "properties": {}}, "known_limit": "Where our DFT code holds a lanthanide's 4f shell in the core, it uses pslibrary's PAW files with an added f projector. That projector was set by agreement with VASP, so a repeat in VASP isn't wholly independent.", "caveats": ["The barriers rest on the dipoles of the film's faces, which the potential and the assumed amount of hydrogen set, and the standard errors leave that out. The potential feels no long-range field, and nothing keeps a film unpolarised. So a stack's barriers are for the film's middle, between faces whose own can differ by 2 eV. An insulator that is grown on a sheet may meet it quite differently, and its screening of the sheet's gap isn't included.", "A stack has a gap if r²SCAN gives it over 0.3 eV at its one k-point. The others are averaged in, and the mean is unsound if they are the majority.", "The learned potential treated Ho as Y. DFT has Ho with its 4f shell in the core, so the edges leave out any 4f levels.", "By our own rule, a cell is partly crystallised if its cations' strongest Bragg peak is over half a perfect crystal's. Glassy ones have 0.15 to 0.4 of it, and some lie between.", "The hybrid's gaps of these glasses can miss those of real films by about 2 eV either way. Silica's is 9.9 eV against a measured 8.9 (Afanas'ev and Stesmans, 2000).", "The quick quench leaves defects in some films, such as molecules of water, or silicon with under four anions."], "this_stack": {"electron_barrier_ev": 2.65, "hole_barrier_ev": 0.832, "r2scan_gap_at_one_k_point_ev": 1.545}, "mean_of_all_stacks": {"electron_barrier_ev": 2.471, "hole_barrier_ev": 1.01, "percent_with_a_gap": 100.0}, "partly_crystallised": true, "strongest_bragg_peak_of_the_cations": 0.565, "closest_pair_across_without_hydrogen": {"atoms": "Se–O", "angstrom": 2.94}, "hydrogens_on_no_anion": 0, "oxygens_with_two_or_more_hydrogens": 0, "quench_ps": 15.0, "structure_from_learned_potential": {"lattice_angstrom": [[11.424, 0.0, 0.0], [-5.712, 9.894, 0.0], [0.0, 0.0, 24.614]], "sites_fractional": [["W", 0.1731, 0.6626, 0.0518], ["Se", 0.8398, 0.3303, 0.9867], ["Se", 0.8419, 0.3331, 0.1205], ["W", 0.3415, 0.9975, 0.0525], ["Se", 0.0068, 0.664, 0.9846], ["Se", 0.0069, 0.6641, 0.119], ["W", 0.178, 0.1636, 0.055], ["Se", 0.8404, 0.8314, 0.9854], ["Se", 0.8403, 0.8278, 0.121], ["W", 0.3408, 0.4957, 0.0524], ["Se", 0.0117, 0.1603, 0.9894], ["Se", 0.0091, 0.1641, 0.1224], ["W", 0.5064, 0.8289, 0.0528], ["Se", 0.1724, 0.494, 0.9849], ["Se", 0.1751, 0.497, 0.1194], ["W", 0.5063, 0.3288, 0.0527], ["Se", 0.175, 0.9978, 0.9854], ["Se", 0.175, 0.9947, 0.1211], ["W", 0.6729, 0.6632, 0.0523], ["Se", 0.3401, 0.3282, 0.9852], ["Se", 0.3432, 0.3322, 0.1215], ["W", 0.8422, 0.9961, 0.0548], ["Se", 0.5062, 0.6633, 0.9847], ["Se", 0.5063, 0.6623, 0.1201], ["W", 0.6732, 0.1649, 0.0539], ["Se", 0.3413, 0.83, 0.9847], ["Se", 0.3383, 0.8284, 0.1198], ["W", 0.8401, 0.4983, 0.0524], ["Se", 0.5085, 0.1632, 0.9848], ["Se", 0.5058, 0.1631, 0.1211], ["W", 0.0077, 0.8309, 0.0526], ["Se", 0.6727, 0.4962, 0.9847], ["Se", 0.6723, 0.4961, 0.1193], ["W", 0.0081, 0.3295, 0.0537], ["Se", 0.6765, 0.9986, 0.987], ["Se", 0.6727, 0.996, 0.1201], ["Ho", 0.6155, 0.5588, 0.523], ["O", 0.4066, 0.1849, 0.5071], ["O", 0.1051, 0.6186, 0.228], ["Ho", 0.2087, 0.7902, 0.5048], ["Ho", 0.1413, 0.6009, 0.3666], ["Ho", 0.0524, 0.3689, 0.8269], ["Ho", 0.2464, 0.2436, 0.5147], ["O", 0.6602, 0.0444, 0.3308], ["Ho", 0.569, 0.8754, 0.4867], ["Ho", 0.3117, 0.063, 0.6385], ["O", 0.6679, 0.4415, 0.7297], ["Ho", 0.5588, 0.8739, 0.7193], ["O", 0.0252, 0.1003, 0.52], ["O", 0.6133, 0.9031, 0.8681], ["Ho", 0.889, 0.5233, 0.493], ["O", 0.7586, 0.3537, 0.5609], ["Ho", 0.0059, 0.0621, 0.8548], ["O", 0.5588, 0.8305, 0.3967], ["Ho", 0.6863, 0.1402, 0.6062], ["O", 0.7379, 0.7575, 0.7845], ["O", 0.381, 0.9045, 0.4505], ["O", 0.3441, 0.8287, 0.7054], ["Ho", 0.5741, 0.2161, 0.737], ["O", 0.2232, 0.8608, 0.5912], ["Ho", 0.8955, 0.4848, 0.7414], ["O", 0.0255, 0.6922, 0.3191], ["O", 0.2586, 0.206, 0.6076], ["Ho", 0.6671, 0.035, 0.2455], ["O", 0.5457, 0.1668, 0.8325], ["Ho", 0.3558, 0.4506, 0.627], ["O", 0.7994, 0.9687, 0.4551], ["O", 0.5324, 0.1891, 0.6415], ["Ho", 0.6795, 0.5513, 0.3789], ["O", 0.1602, 0.2515, 0.8286], ["O", 0.5108, 0.6772, 0.6658], ["O", 0.2196, 0.5644, 0.8332], ["Ho", 0.1792, 0.0871, 0.3165], ["O", 0.8335, 0.3237, 0.4488], ["O", 0.7944, 0.7145, 0.6784], ["Ho", 0.4835, 0.6804, 0.3342], ["O", 0.8049, 0.2588, 0.2553], ["O", 0.2553, 0.9541, 0.3504], ["O", 0.0523, 0.3987, 0.7355], ["O", 0.1024, 0.9128, 0.6852], ["O", 0.1409, 0.3262, 0.4578], ["O", 0.6651, 0.0822, 0.5188], ["O", 0.9208, 0.9074, 0.5959], ["Ho", 0.8988, 0.8756, 0.5047], ["Ho", 0.4123, 0.7501, 0.8533], ["Ho", 0.0249, 0.8078, 0.3933], ["O", 0.9792, 0.947, 0.3447], ["O", 0.8473, 0.0161, 0.2622], ["Ho", 0.3281, 0.0686, 0.4342], ["Ho", 0.2601, 0.3695, 0.3814], ["Ho", 0.588, 0.588, 0.7288], ["Ho", 0.456, 0.944, 0.3635], ["O", 0.6653, 0.7696, 0.5311], ["O", 0.4605, 0.6998, 0.7751], ["O", 0.5495, 0.1572, 0.4028], ["Ho", 0.2283, 0.2143, 0.7498], ["Ho", 0.0332, 0.1278, 0.6107], ["O", 0.3431, 0.8927, 0.8297], ["O", 0.0788, 0.5608, 0.5381], ["O", 0.9979, 0.4214, 0.3264], ["Ho", 0.7127, 0.1061, 0.8383], ["Ho", 0.2053, 0.8847, 0.759], ["O", 0.91, 0.1728, 0.3747], ["O", 0.9002, 0.2089, 0.6218], ["O", 0.5496, 0.7976, 0.2499], ["O", 0.4728, 0.494, 0.3605], ["O", 0.4413, 0.9977, 0.2553], ["O", 0.7462, 0.4353, 0.3338], ["O", 0.3214, 0.7474, 0.3193], ["O", 0.066, 0.6558, 0.4375], ["O", 0.1223, 0.9163, 0.4708], ["O", 0.3959, 0.4657, 0.5199], ["O", 0.5673, 0.9227, 0.6236], ["Ho", 0.6187, 0.2391, 0.4882], ["Ho", 0.7072, 0.4305, 0.6348], ["Ho", 0.9225, 0.1871, 0.4669], ["O", 0.7741, 0.2954, 0.6855], ["O", 0.2332, 0.5631, 0.6477], ["O", 0.7733, 0.957, 0.6882], ["Ho", 0.2427, 0.603, 0.739], ["Ho", 0.9836, 0.7577, 0.6248], ["O", 0.348, 0.1129, 0.7298], ["Ho", 0.7583, 0.2612, 0.3645], ["Ho", 0.8831, 0.8405, 0.2657], ["O", 0.9332, 0.5537, 0.6513], ["O", 0.9127, 0.1984, 0.8879], ["Ho", 0.2415, 0.5203, 0.5004], ["Ho", 0.3533, 0.7716, 0.6186], ["O", 0.2902, 0.569, 0.407], ["Ho", 0.8728, 0.1804, 0.7188], ["O", 0.8779, 0.07, 0.796], ["O", 0.181, 0.2773, 0.3009], ["O", 0.1595, 0.3624, 0.5741], ["O", 0.37, 0.4116, 0.7147], ["Ho", 0.8937, 0.4942, 0.269], ["Ho", 0.7803, 0.9456, 0.3682], ["Ho", 0.9161, 0.91, 0.7303], ["O", 0.0815, 0.9755, 0.7966], ["O", 0.8327, 0.72, 0.4324], ["O", 0.2483, 0.1827, 0.4001], ["Ho", 0.027, 0.4363, 0.6139], ["O", 0.8451, 0.3259, 0.8034], ["O", 0.6688, 0.4506, 0.4623], ["O", 0.0491, 0.1376, 0.7018], ["O", 0.8548, 0.6599, 0.5472], ["O", 0.7084, 0.7387, 0.3268], ["O", 0.5726, 0.5033, 0.608], ["O", 0.0865, 0.6664, 0.7578], ["O", 0.6455, 0.0726, 0.7528], ["Ho", 0.9767, 0.2343, 0.291], ["Ho", 0.2073, 0.8246, 0.2674], ["Ho", 0.7002, 0.8032, 0.621], ["O", 0.3704, 0.7336, 0.5309], ["O", 0.1055, 0.9398, 0.2486], ["O", 0.8171, 0.6304, 0.2318], ["H", 0.1435, 0.5872, 0.2008], ["H", 0.4671, 0.766, 0.2295], ["H", 0.4457, 0.0805, 0.244], ["H", 0.7242, 0.5832, 0.2204], ["H", 0.913, 0.2308, 0.9239], ["H", 0.5384, 0.2255, 0.8585], ["H", 0.4087, 0.9882, 0.8366], ["H", 0.7015, 0.7908, 0.8121]]}, "structure_after_r2scan": {"lattice_angstrom": [[11.424, 0.0, 0.0], [-5.712, 9.894, 0.0], [0.0, 0.0, 24.614]], "sites_fractional": [["W", 0.2237, 0.7056, 0.0535], ["Se", 0.8922, 0.3729, 0.9863], ["Se", 0.892, 0.3742, 0.1218], ["W", 0.3916, 0.0377, 0.0531], ["Se", 0.0587, 0.7067, 0.9848], ["Se", 0.0573, 0.7077, 0.1209], ["W", 0.2273, 0.2056, 0.0546], ["Se", 0.8923, 0.8749, 0.9851], ["Se", 0.8912, 0.8705, 0.1213], ["W", 0.3928, 0.5388, 0.0534], ["Se", 0.0617, 0.2048, 0.9877], ["Se", 0.0594, 0.2056, 0.1226], ["W", 0.5568, 0.8701, 0.0536], ["Se", 0.2248, 0.5385, 0.9859], ["Se", 0.2261, 0.5396, 0.1212], ["W", 0.5581, 0.3715, 0.0526], ["Se", 0.2263, 0.0402, 0.9853], ["Se", 0.2258, 0.0375, 0.1218], ["W", 0.7242, 0.7054, 0.0524], ["Se", 0.3911, 0.3716, 0.9854], ["Se", 0.3941, 0.3732, 0.1218], ["W", 0.8918, 0.0392, 0.0546], ["Se", 0.5571, 0.7055, 0.9846], ["Se", 0.5592, 0.7045, 0.1214], ["W", 0.7252, 0.2057, 0.054], ["Se", 0.3915, 0.8706, 0.9851], ["Se", 0.3903, 0.8709, 0.1215], ["W", 0.8922, 0.5405, 0.053], ["Se", 0.5591, 0.2043, 0.9853], ["Se", 0.5576, 0.2052, 0.1213], ["W", 0.059, 0.8734, 0.0529], ["Se", 0.7248, 0.5387, 0.9846], ["Se", 0.7237, 0.5383, 0.1198], ["W", 0.0586, 0.372, 0.0543], ["Se", 0.723, 0.0366, 0.9865], ["Se", 0.7235, 0.038, 0.1217], ["Ho", 0.6033, 0.5467, 0.5256], ["O", 0.3921, 0.1728, 0.5074], ["O", 0.091, 0.6095, 0.227], ["Ho", 0.1923, 0.7734, 0.5048], ["Ho", 0.1307, 0.59, 0.37], ["Ho", 0.041, 0.3578, 0.8215], ["Ho", 0.2331, 0.2318, 0.5155], ["O", 0.6473, 0.0334, 0.334], ["Ho", 0.5538, 0.8633, 0.4878], ["Ho", 0.2984, 0.049, 0.6356], ["O", 0.6587, 0.4259, 0.7257], ["Ho", 0.5442, 0.8611, 0.7158], ["O", 0.0137, 0.0877, 0.5191], ["O", 0.5829, 0.9038, 0.8745], ["Ho", 0.8742, 0.5067, 0.4944], ["O", 0.7442, 0.3386, 0.5592], ["Ho", 0.9946, 0.0527, 0.8484], ["O", 0.5448, 0.8193, 0.3986], ["Ho", 0.6736, 0.1265, 0.6044], ["O", 0.7103, 0.7419, 0.7753], ["O", 0.3629, 0.8887, 0.4501], ["O", 0.331, 0.8219, 0.7015], ["Ho", 0.5604, 0.2004, 0.7329], ["O", 0.2093, 0.8462, 0.5898], ["Ho", 0.8825, 0.4697, 0.7381], ["O", 0.0159, 0.679, 0.3229], ["O", 0.2439, 0.193, 0.6074], ["Ho", 0.6536, 0.0253, 0.2501], ["O", 0.5348, 0.1557, 0.8271], ["Ho", 0.3422, 0.4407, 0.6254], ["O", 0.7848, 0.9594, 0.4569], ["O", 0.5204, 0.1745, 0.6393], ["Ho", 0.667, 0.5404, 0.3819], ["O", 0.1452, 0.2389, 0.8208], ["O", 0.4971, 0.6667, 0.6644], ["O", 0.1982, 0.5552, 0.8314], ["Ho", 0.1631, 0.0733, 0.3191], ["O", 0.8182, 0.31, 0.4493], ["O", 0.7828, 0.7048, 0.6749], ["Ho", 0.4696, 0.6675, 0.3378], ["O", 0.7906, 0.249, 0.2599], ["O", 0.2393, 0.9407, 0.352], ["O", 0.0387, 0.3901, 0.7317], ["O", 0.0876, 0.9047, 0.6813], ["O", 0.1303, 0.3138, 0.4582], ["O", 0.6451, 0.069, 0.518], ["O", 0.9046, 0.8948, 0.5943], ["Ho", 0.8842, 0.8647, 0.5043], ["Ho", 0.3862, 0.7485, 0.851], ["Ho", 0.0111, 0.794, 0.3955], ["O", 0.9643, 0.934, 0.3472], ["O", 0.8314, 0.0042, 0.2645], ["Ho", 0.312, 0.0538, 0.4359], ["Ho", 0.2481, 0.3566, 0.3824], ["Ho", 0.5814, 0.5697, 0.7192], ["Ho", 0.4409, 0.9302, 0.3655], ["O", 0.6506, 0.7554, 0.53], ["O", 0.4366, 0.7045, 0.7754], ["O", 0.5332, 0.1435, 0.4039], ["Ho", 0.2164, 0.2019, 0.7434], ["Ho", 0.0192, 0.1149, 0.6093], ["O", 0.3185, 0.888, 0.8273], ["O", 0.0647, 0.5437, 0.538], ["O", 0.9946, 0.4141, 0.3269], ["Ho", 0.7003, 0.0947, 0.8346], ["Ho", 0.1887, 0.8752, 0.7541], ["O", 0.8948, 0.1612, 0.3768], ["O", 0.8869, 0.1962, 0.6199], ["O", 0.5303, 0.7914, 0.2553], ["O", 0.4606, 0.482, 0.364], ["O", 0.4259, 0.9822, 0.2591], ["O", 0.7382, 0.4272, 0.3378], ["O", 0.3063, 0.7335, 0.3214], ["O", 0.0486, 0.6413, 0.439], ["O", 0.1081, 0.9016, 0.4715], ["O", 0.383, 0.4534, 0.5241], ["O", 0.5545, 0.9078, 0.62], ["Ho", 0.6029, 0.2271, 0.4883], ["Ho", 0.6957, 0.4136, 0.6326], ["Ho", 0.912, 0.1772, 0.4673], ["O", 0.7614, 0.2812, 0.6829], ["O", 0.222, 0.5528, 0.6462], ["O", 0.7595, 0.9481, 0.6848], ["Ho", 0.2273, 0.5993, 0.7365], ["Ho", 0.9664, 0.7439, 0.6234], ["O", 0.3342, 0.0992, 0.7255], ["Ho", 0.7409, 0.2475, 0.3666], ["Ho", 0.869, 0.8318, 0.2697], ["O", 0.9179, 0.5391, 0.6492], ["O", 0.9047, 0.1853, 0.8849], ["Ho", 0.2294, 0.5063, 0.5015], ["Ho", 0.34, 0.7597, 0.6165], ["O", 0.2791, 0.5567, 0.4089], ["Ho", 0.8584, 0.1674, 0.716], ["O", 0.8575, 0.0488, 0.7929], ["O", 0.1647, 0.2623, 0.3035], ["O", 0.1442, 0.3474, 0.5737], ["O", 0.3604, 0.3979, 0.7109], ["Ho", 0.8844, 0.4841, 0.2737], ["Ho", 0.7646, 0.9329, 0.371], ["Ho", 0.8997, 0.8993, 0.7266], ["O", 0.0633, 0.9607, 0.7918], ["O", 0.8185, 0.7123, 0.4322], ["O", 0.2347, 0.1694, 0.401], ["Ho", 0.0161, 0.4236, 0.614], ["O", 0.8336, 0.3102, 0.8], ["O", 0.6557, 0.4405, 0.4637], ["O", 0.0323, 0.1253, 0.6999], ["O", 0.8388, 0.6445, 0.5471], ["O", 0.6927, 0.7277, 0.3288], ["O", 0.562, 0.4934, 0.6114], ["O", 0.0719, 0.6569, 0.7528], ["O", 0.6332, 0.0592, 0.7501], ["Ho", 0.9617, 0.2218, 0.2951], ["Ho", 0.1903, 0.8118, 0.2719], ["Ho", 0.686, 0.7954, 0.6189], ["O", 0.355, 0.72, 0.5295], ["O", 0.0896, 0.9261, 0.2514], ["O", 0.8076, 0.6218, 0.2368], ["H", 0.1432, 0.5655, 0.2213], ["H", 0.4413, 0.7718, 0.2441], ["H", 0.4298, 0.0669, 0.2514], ["H", 0.7104, 0.571, 0.234], ["H", 0.9039, 0.22, 0.9203], ["H", 0.5233, 0.2127, 0.8527], ["H", 0.3899, 0.9828, 0.8321], ["H", 0.6725, 0.7693, 0.8045]]}, "definitions": "The barrier for holes is the channel's valence edge less the insulator's, and that for electrons is the insulator's conduction edge less the channel's. By our own rule, the glass's valence edge passes over one filled level for every 20 anions, which in oxides usually puts it 0.2 to 0.7 eV under the highest, and with nitrogen can put it further. Its conduction edge passes over up to as many empty levels that are spread over fewer than ten atoms.", "run_times": ["r²SCAN and HSE06 on the channel in our DFT code, 2 runs (3 to 12 atoms): 24 to 45 s each on 16 vCPUs (AMD EPYC, Intel Xeon).", "melt, quench and vibrations of the glass with PET-MAD, 6 runs (95 atoms): 888 to 1,069 s each on 4 vCPUs (Intel Xeon).", "r²SCAN relaxation of the glass in our DFT code, 6 runs (95 atoms): 86 to 418 s each on 16 vCPUs (AMD EPYC).", "levels of the glass in our DFT code, once with HSE06 and twice with dielectric-dependent PBE0, 6 runs (95 atoms): 182 to 625 s each on 16 vCPUs (AMD EPYC, Intel Xeon).", "melt and quench of the film with PET-MAD, 16 runs (127 atoms): 2,087 to 2,541 s each on 4 vCPUs (AMD EPYC).", "relaxation of the sheet on the film with PET-MAD and D3, 16 runs (163 atoms): 475 to 734 s each on 4 vCPUs (AMD EPYC).", "r²SCAN+rVV10 relaxation of the stack in our DFT code, 16 runs (163 atoms): 100 to 213 s each on 16 vCPUs (AMD EPYC, Intel Xeon)."]}